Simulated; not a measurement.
{"formula": "LuV0.25Rh0.75O3", "space_group": "Pnma", "property": "random alloy", "of": {"alloy": "LuV1-xRhxO3", "x": 0.75}, "method": {"name": "r²SCAN+U (U = 1 eV on V) on a special quasirandom cell of 80 atoms, at 0 K and without the entropy of mixing; the gap is HSE06's without spin–orbit coupling, from that cell's highest filled level to its lowest empty one", "program": "The DFT code, and icet 4.0 for the arrangement", "known_error": "In our tests on seven magnetic oxides of Ti or V, HSE06's gap was 0.9 to 2.2 eV wider than the measured one."}, "notes": ["The gap is that of one small arrangement, whose outermost levels may lie on a few atoms, so it can differ in a larger cell.", "In our tests two codes' mixing energies differed by up to 1.3 meV per atom, which here would be 0.03 eV in the interaction parameter.", "r²SCAN+U can choose the wrong magnetic order for an end member, or give one to a crystal that really has none.", "The cell holds only 4 V atoms, so it is a rough stand-in for a random alloy.", "The distances are means over each shared site's 6 nearest atoms.", "The formation energy is relative to hcp Lu (ferromagnetic in r²SCAN, unlike the real metal; the moments lower that metal by about 25 meV per Lu atom), fcc Rh, V's fitted energy and O₂'s fitted energy."], "structure": {"cell": {"a": 5.672, "b": 7.509, "c": 5.178}, "sites": [["Lu", "4c", 0.081, 0.25, 0.4716], [{"V": 0.25, "Rh": 0.75}, "4a", 0, 0, 0], ["O", "4c", 0.4443, 0.25, 0.6359], ["O", "8d", 0.1886, 0.5642, 0.6793]], "relaxed_in": "r²SCAN+U", "starting_structure": "one between the relaxed LuVO3 and LuRhO3, both begun in the structure of LuVO3, which is a calculated one from the Materials Project"}, "values": {"band_gap_eV": 2.25, "mixing_energy_meV_per_atom": -0.4, "interaction_parameter_eV_per_shared_site": -0.012, "formation_energy_eV_per_atom": -2.687, "net_spin_moment_μB_per_atom": 0.1, "mean_sizes_of_spin_moments_in_atomic_spheres_μB": {"V": 1.45}, "density_g_per_cm3": 9.42, "volume_Å3_per_atom": 11.03, "volume_above_vegards_law_percent": 0.0, "mean_nearest_neighbour_distances_Å": {"V–O": 2.0, "Rh–O": 2.05}}, "ground_state": {"method": "r²SCAN+U", "program": "dft", "energy_above_hull_meV_per_atom": 52}, "notes_on_the_results": {"notes": ["By a learned potential, LuRhO3 would distort in this structure and gain 1 meV per atom. Its energy and volume leave that out, while the alloy's cell was free to distort, so the mixing energy may be too low, and the departure from Vegard's law may be the distortion's.", "Among measured and predicted phases the hull is of LuRhO3 (Pnma), LuVO4 (I4_1/amd), Lu2O3 (Ia-3) and Rh, and lies 52 meV per atom below the end members in this structure, from which the mixing energy is taken.", "The cell's spins were started in the ferromagnetic order that was found for LuVO3, with its ions' orbitals filled as in the end members. No other start was tried, so a lower state may exist, and a real alloy's spins may be disordered. The mixing energy is taken from each end member's own lowest state, which for LuRhO3 has no moments.", "The structure is the supercell's average, in LuVO3's symmetry, and the atoms lie up to 0.09 Å from its sites. A learned potential took the relaxation's first steps, and DFT finished it."]}, "run_times": {"this_property": ["r²SCAN+U single point, 14 runs (20 atoms): from 8 s (24 k-points, spin-polarised, light settings) to 52 s (180 k-points, spin-polarised) on 4 vCPUs, summing to 6.1 min.", "r²SCAN+U single point, 17 runs (spin-polarised): from 15 s (20 atoms, 54 k-points, light settings) to 63 s (40 atoms, 96 k-points) on 16 vCPUs (AMD EPYC), summing to 8.3 min.", "r²SCAN+U search for the lowest filling of the orbitals, 2 runs (20 atoms, 18 k-points, spin-polarised, light settings): 2.2 to 14 min each on 4 vCPUs (Intel Xeon).", "r²SCAN+U relaxation (20 atoms, 90 k-points, spin-polarised, 9 steps): 2.0 min on 4 vCPUs (AMD EPYC 9R45).", "r²SCAN+U relaxation, 2 runs (spin-polarised, 4 steps): 45 s (20 atoms, 192 k-points) and 65 s (40 atoms, 3×3×3 k-mesh) on 16 vCPUs (AMD EPYC).", "r²SCAN+U single point with band energies, 3 runs (20 atoms, 192 k-points, spin-polarised): from 30 s (bands at 7 k-points) to 2.5 min (bands at 74 k-points) on 4 vCPUs, summing to 4.3 min.", "The learned potential PET-MAD, first guess at the structure, which DFT may not use (20 atoms): 10 s on 4 vCPUs (Intel Xeon).", "r²SCAN single point, 2 runs (20 atoms): 23 s (54 k-points, spin-polarised) and 23 s (180 k-points) on 4 vCPUs (AMD EPYC).", "r²SCAN relaxation (20 atoms, 54 k-points, 5 steps): 10 s on 16 vCPUs (AMD EPYC).", "r²SCAN single point with band energies (20 atoms, 180 k-points, bands at 72 k-points): 14 s on 16 vCPUs (AMD EPYC).", "r²SCAN single point with band energies (20 atoms, 180 k-points, bands at 8 k-points): 25 s on 4 vCPUs (AMD EPYC).", "The learned potential PET-OMat, relaxations of the shaken end members, with the choice of their supercell (80 atoms): 55 s on 4 vCPUs (Intel Xeon).", "icet and the learned potential PET-OMat, search for a special quasirandom structure, and its relaxation to start DFT from (80 atoms): 46 s on 4 vCPUs (Intel Xeon).", "r²SCAN+U relaxation (80 atoms, 3×3×3 k-mesh, spin-polarised, 6 steps): 11 min on 16 vCPUs (AMD EPYC).", "r²SCAN+U single point (80 atoms, 48 k-points, spin-polarised): 8.6 min on 16 vCPUs (AMD EPYC).", "r²SCAN+U single point with band energies, 2 runs (80 atoms, 48 k-points, spin-polarised): 11 min (bands at 36 k-points) and 12 min (bands at 44 k-points) on 16 vCPUs (AMD EPYC).", "HSE06 single point with band energies (80 atoms, 8 k-points, bands at 2 k-points, spin-polarised): 7.5 min on 32 vCPUs (AMD EPYC).", "Together these used 20 vCPU-hours.", "Its runs, timed or not, include those on its pure end members."]}}